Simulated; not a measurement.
{"formula": "La6AuZn", "space_group": "I4/mmm", "property": "relaxed structure and formation energy", "method": {"name": "r²SCAN", "program": "dft", "known_error": "On alloys and other crystals with few anions or none in our tests, it missed measured formation enthalpies by 0.05 eV per atom and volumes by 1.5% on average. Its competing phases and elements may have used any of our builds. Put on one zero, their energies agreed within 0.13 meV per atom in nine of ten, but about one magnetic run in fifty ended in another state."}, "notes": ["The values with spin–orbit coupling rest on a further run, with no atom moved and the spins started along c. All the others leave it out.", "The hull is built from a list of measured and predicted phases of these elements, in the same method. Most of those were relaxed by a learned potential and then loosely by DFT, which in a few left the potential's cell as it was.", "In our tests the cohesive energies of 22 transition metals missed by 0.4 eV per atom on average, and a compound carries its elements' errors in proportion.", "The states at the Fermi level are averaged over about 0.1 eV.", "A label such as La1 counts that element's sites, in the structure's order.", "The formation energy is relative to double hcp La, fcc Au and hcp Zn.", "Our list of phases has no other structure of this formula, so none was compared.", "r²SCAN can give a metal moments that are too large, or that the real one lacks, and can choose the wrong order."], "values": {"formation_energy_eV_per_atom": -0.312, "energy_above_hull_meV_per_atom": 16, "cohesive_energy_eV_per_atom": 3.87, "band_gap_eV": 0.0, "states_at_fermi_level_per_eV_per_atom": 0.81, "unenhanced_sommerfeld_coefficient_mJ_per_K2_per_mol_of_atoms": 1.91, "density_g_per_cm3": 6.98, "volume_Å3_per_atom": 32.6, "magnetic_order": "antiferromagnetic", "kind_of_order_is_decided_in_this_method": true, "net_moment_μB_per_formula_unit": 0.0, "formation_energy_with_spin_orbit_eV_per_atom": -0.317, "band_gap_with_spin_orbit_eV": 0.0, "states_at_fermi_level_with_spin_orbit_per_eV_per_atom": 0.82, "dimensions_of_bonding": 3, "is_polar": false, "nearest_neighbours_Å": {"La–Au": 3.26, "La–Zn": 3.26, "La–La": 3.64}, "neighbours": {"La1": "12 La (4 at 3.76, 4 at 3.81 and 4 at 3.82 Å) [cuboctahedron]", "La2": "2 Au at 3.26 Å, 2 Zn at 3.26 Å and 9 La at 3.64 to 3.82 Å", "Au": "8 La at 3.26 Å [cube]", "Zn": "8 La at 3.26 Å [cube]"}, "shortest_distances_of_other_pairs_Å": {"Au–Zn": 3.82}, "lowest_mixture_of_other_formulas": [{"formula": "La2Au", "space_group": "Pnma", "share_of_atoms": 0.375, "formation_energy_eV_per_atom": -0.632, "structure_is_from": "the Materials Project"}, {"formula": "La2Zn", "space_group": "I4/mmm", "share_of_atoms": 0.375, "formation_energy_eV_per_atom": -0.242, "structure_is_by_analogy": true}, {"formula": "La", "share_of_atoms": 0.25}], "energy_above_that_mixture_meV_per_atom": 16}, "structure": {"cell": {"a": 5.399, "c": 17.896}, "sites": [["La", "4e", 0, 0, 0.2518], ["La", "8g", 0, 0.5, 0.1017], ["Au", "2a", 0, 0, 0], ["Zn", "2b", 0, 0, 0.5]], "relaxed_in": "r²SCAN", "before_relaxation": {"source": "a calculated one from the Alexandria database", "space_group": "I4/mmm", "cell": {"a": 5.366, "c": 17.629}, "sites": [["La", "4e", 0, 0, 0.2515], ["La", "8g", 0, 0.5, 0.1043], ["Au", "2a", 0, 0, 0], ["Zn", "2b", 0, 0, 0.5]]}}, "notes_on_the_results": {"notes": ["DFT reaches this structure both by itself and after a learned potential has taken the relaxation's first steps. No distortion of lower symmetry was looked for, except any that an order of spins or orbitals brings, so the crystal may be unstable against one."]}, "run_times": {"relaxation_and_ground_state": ["The learned potential PET-MAD, first guess at the structure, which DFT may not use (8 atoms): 13 s on 4 vCPUs (AMD EPYC).", "r²SCAN single point, 12 runs: from 9 s (8 atoms, 147 k-points, light settings) to 62 s (8 atoms, 392 k-points, spin-polarised) on 4 vCPUs (AMD EPYC), summing to 5.9 min.", "r²SCAN single point (16 atoms, 243 k-points, spin-polarised): 50 s on 16 vCPUs (AMD EPYC).", "r²SCAN relaxation, 4 runs (spin-polarised): from 11 s (8 atoms, 147 k-points, 2 steps) to 36 s (16 atoms, 100 k-points, 5 steps) on 16 vCPUs (AMD EPYC), summing to 96 s.", "r²SCAN relaxation (8 atoms, 75 k-points, spin-polarised, 3 steps): 26 s on 4 vCPUs (AMD EPYC).", "r²SCAN single point with band energies (16 atoms, 243 k-points, bands at 66 k-points, spin-polarised): 75 s on 16 vCPUs (AMD EPYC).", "r²SCAN single point with density of states (16 atoms, 36 k-points, 288-point k-mesh for the density of states, spin-polarised): 34 s on 16 vCPUs (AMD EPYC).", "r²SCAN+SOC single point with density of states (16 atoms, 36 k-points, 288-point k-mesh for the density of states): 2.2 min on 16 vCPUs (AMD EPYC).", "Together these used 2.2 vCPU-hours."]}}